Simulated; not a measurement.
{"material": "amorphous Sb₇Te₇₉S₁₄", "nominal_atomic_percent": {"S": 14.0, "Sb": 7.0, "Te": 79.0}, "how_its_cells_were_made": "A learned potential (a NEP) cooled 6 melts of about 100 atoms (starting temperature 1200 K) at 0.7 to 2.1 K/ps, under 0.3 GPa, and another, PET-MAD, annealed them. VASP, in r²SCAN+rVV10 without spin, then relaxed each glass's atoms and volume at 0 K. The melts were cooled under a load, which was chosen to bring six trial glasses near their measured densities. So fast a quench leaves more disorder than a real glass has, and the composition may really crystallise or unmix.", "cell": "Number 1 of 6. One cell's values scatter about the glass's.", "atoms_in_the_cell": {"S": 14, "Sb": 6, "Te": 77}, "structure": {"method": "A learned potential's quench, last relaxed in r²SCAN+rVV10 by our DFT code.", "cubic_cell_side_angstrom": 14.903, "positions_angstrom": {"S": [[9.85, 9.13, 13.73], [11.5, 10.78, 10.97], [8.17, 13.24, 1.98], [2.39, 5.6, 6.57], [12.32, 2.33, 5.57], [14.14, 4.98, 7.65], [1.52, 6.97, 5.42], [13.81, 6.91, 1.35], [6.89, 10.29, 0.68], [11.15, 6.02, 5.56], [14.15, 5.0, 4.13], [8.61, 12.32, 12.93], [3.58, 14.57, 11.69], [14.4, 11.41, 9.6]], "Sb": [[6.17, 11.94, 2.39], [9.15, 10.32, 11.65], [11.7, 4.23, 3.98], [13.56, 6.68, 5.97], [14.59, 3.2, 6.01], [9.21, 11.15, 0.2]], "Te": [[9.99, 0.66, 11.24], [7.97, 5.97, 12.04], [4.32, 5.41, 10.19], [9.73, 14.65, 5.24], [10.92, 1.3, 8.6], [8.76, 0.57, 14.28], [8.35, 4.82, 8.41], [1.77, 10.18, 2.35], [5.63, 0.42, 4.39], [5.93, 2.67, 13.19], [5.27, 6.24, 6.19], [7.17, 10.6, 4.72], [13.79, 3.18, 10.83], [11.43, 6.17, 1.23], [7.25, 2.43, 7.61], [12.62, 11.99, 12.71], [4.58, 9.1, 12.31], [13.77, 2.59, 1.37], [7.38, 14.51, 10.43], [11.88, 12.86, 7.49], [7.03, 13.74, 6.53], [3.7, 0.42, 1.03], [14.44, 1.48, 8.67], [10.05, 12.03, 3.73], [2.49, 12.66, 3.83], [5.63, 2.42, 1.1], [9.9, 7.55, 9.81], [8.05, 6.6, 5.67], [1.18, 12.05, 13.88], [8.24, 5.29, 1.79], [11.21, 14.46, 0.2], [1.57, 3.89, 0.17], [10.97, 3.96, 9.23], [5.69, 1.74, 9.8], [4.42, 10.31, 5.55], [3.36, 4.21, 3.18], [3.78, 12.07, 14.73], [2.28, 3.63, 10.89], [2.81, 7.74, 14.86], [8.82, 9.5, 7.57], [6.32, 8.56, 8.63], [1.42, 5.91, 13.23], [7.72, 7.96, 3.2], [1.08, 12.17, 8.05], [8.29, 1.12, 3.18], [12.47, 8.23, 8.71], [14.27, 13.81, 6.42], [5.77, 10.69, 10.4], [12.02, 3.84, 14.56], [11.88, 0.77, 2.62], [4.98, 3.54, 5.45], [8.45, 3.78, 4.27], [1.36, 9.31, 6.58], [2.87, 1.63, 13.27], [3.94, 8.75, 3.33], [11.18, 6.27, 11.98], [2.58, 7.24, 9.08], [10.58, 9.22, 2.51], [0.02, 13.73, 2.95], [2.06, 9.11, 11.2], [7.31, 7.53, 14.25], [1.96, 1.9, 3.21], [12.95, 10.62, 1.57], [5.4, 13.36, 12.63], [0.27, 14.37, 0.2], [3.13, 14.83, 5.95], [14.01, 8.71, 14.72], [11.56, 10.68, 5.78], [4.47, 13.18, 7.82], [13.86, 13.68, 10.89], [12.76, 1.17, 12.47], [2.41, 1.91, 8.64], [13.7, 7.12, 10.9], [8.63, 12.11, 8.62], [8.69, 3.36, 13.58], [14.57, 9.89, 4.25], [5.08, 6.27, 0.56]]}}, "density": {"method": "The volume that VASP's r²SCAN+rVV10 gave after the learned potential's quench.", "known_error": "It was about 4% under the measured density in 32 chalcogenide glasses and films.", "g_per_cm3": 5.52}, "thermal_conductivity": {"method": "Calculated by the harmonic theory of Allen and Feldman, in r²SCAN+rVV10 without spin, by our plane-wave PAW DFT code. That relaxed the cell's atoms again at its volume, to 0.003 eV/Å, and found its force constants by perturbation theory, at 300 eV and Γ. They were interpolated to 4×4×4 wavevectors. The long-ranged forces of the Born charges are left out in this cell, where the filled and empty levels at that k-point, which may be a defect's, lie within 0.5 eV, and the levels there are smeared by 0.05 eV. A mode's diffusivity sums its couplings to the others by the heat flux, and we gave that sum's delta function a Gaussian's standard deviation of 0.28 meV, which is four spacings of the lower half of the modes. The modes have Bose–Einstein statistics, and the structure is frozen at every temperature. Anharmonicity, the long free paths of sound waves, any electrons' heat and a film's interfaces are left out.", "known_error": "It usually reads low, and it failed its check on changes. For about 35 chalcogenide glasses and films at room temperature, it gave a median of about 0.75 of the measured value, and 0.6 to 1.15 for eight in ten. Most bulk selenides read about 0.7, as did Ge₂Sb₂Te₅, the best-measured film, while one laboratory's films and two Te-rich glasses mostly read high. It followed the changes among bulk Ge–Ga–Se glasses, but among like tellurides it did worse than assuming none. Other temperatures are unchecked, and many such glasses soften or crystallise below 600 K.", "at_300_k_w_per_m_k": 0.15, "along_x_y_and_z_at_300_k_w_per_m_k": [0.152, 0.148, 0.148], "by_temperature_w_per_m_k": {"100 K": 0.142, "150 K": 0.146, "200 K": 0.148, "250 K": 0.149, "300 K": 0.15, "400 K": 0.15, "500 K": 0.15, "600 K": 0.15}}, "notes_on_the_results": {"remarks": ["2 of the 6 melts showed Bragg peaks at first, and ended amorphous only when cooled again, faster."]}, "run_times": ["r²SCAN+rVV10 relaxation, perturbation theory and Allen–Feldman sums in our DFT code (97 atoms): 1,001 s on 16 vCPUs (AMD EPYC)."]}